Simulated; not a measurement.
{"formula": "K3Ti2NbO8", "space_group": "P-3m1", "property": "orbital make-up of the electronic states", "method": {"name": "r²SCAN, with Löwdin's projections of the states", "program": "our DFT code", "known_error": "In our tests on 61 crystals, our DFT code and VASP agreed within 0.05 eV on a centre and 1 point on a share nine times in ten, but another choice of orbitals often changes a share by 10 to 60% of itself, and typically moves a centre by 0.1 eV, or by 0.3 for an early metal's d and 0.7 for a metal's p."}, "notes": ["Our DFT code projects the states on free atoms' orbitals, made orthogonal by Löwdin's method, and our own script averages over energy, so counts and shares are approximate.", "A shell's centre is the mean energy of the middle 80% of its filled states, over all its element's atoms, and its marks are the means around their 10% and 90% points. Its count includes its share of the bonds, so a formally empty shell has one too.", "What a shell has below the lowest energy that is counted, as in the 2s bands of N, O and F, is left out, so its count can be short.", "Energies are from the valence-band top, and states are counted down to −12 eV, or −17 for K 3p. A shell may have gaps between its marks, so its centre is a mean and needn't be a level. Weight in a distant band can pull a mark far out, and the centre too.", "The shares of the highest filled and the lowest empty state are means over any states that are degenerate with them. Those within 0.3 eV can differ, since a flatter band nearby can outweigh that state.", "The rest of the states lies in shells that aren't named, such as most elements' outer s, or in no orbital, as between the atoms. Most metals' empty p shells aren't projected on, so their neighbours' counts and shares take in part of that weight.", "The remaining notes are on the crystal's structure and ground state.", "In a wide-gap oxide of Ti, V, Nb, Ta, Mo or W, the gap in r²SCAN is typically 0 to 15% below the measured edge of absorption, by our tests."], "structure": {"cell": {"a": 5.798, "c": 7.435}, "sites": [["K", "1a", 0, 0, 0], ["K", "2d", "1/3", "2/3", 0.3159], ["Ti", "2d", "1/3", "2/3", 0.7502], ["Nb", "1b", 0, 0, 0.5], ["O", "2d", "1/3", "2/3", 0.9776], ["O", "6i", 0.1609, 0.8391, 0.6562]], "relaxed_in": "r²SCAN", "starting_structure": "a calculated one from the Alexandria database"}, "values": {"filled_shells": {"K 3p": {"electrons_per_atom": 6.0, "centre_eV": -11.58, "lower_mark_eV": -11.7, "upper_mark_eV": -11.5}, "Ti 3d": {"electrons_per_atom": 2.1, "centre_eV": -2.25, "lower_mark_eV": -4.0, "upper_mark_eV": -1.0}, "Nb 4d": {"electrons_per_atom": 2.5, "centre_eV": -3.77, "lower_mark_eV": -4.5, "upper_mark_eV": -2.6}, "O 2p": {"electrons_per_atom": 4.9, "centre_eV": -1.87, "lower_mark_eV": -3.9, "upper_mark_eV": -0.4}}, "shares_within_0.3_eV_of_the_valence_band_top_percent": {"O 2p": 95, "Ti 3d": 3, "the rest": 1}, "shares_within_0.3_eV_of_the_conduction_band_bottom_percent": {"Nb 4d": 50, "Ti 3d": 34, "O 2p": 10, "the rest": 6}, "shares_of_the_highest_filled_state_percent": {"O 2p": 97, "Ti 3d": 2, "the rest": 1}, "shares_of_the_lowest_empty_state_percent": {"Nb 4d": 48, "Ti 3d": 40, "O 2p": 7, "the rest": 5}}, "ground_state": {"method": "r²SCAN", "program": "our DFT code", "energy_above_hull_meV_per_atom": 57, "magnetic_order": "none"}, "notes_on_the_results": {"notes": ["The highest energy at which K 3p holds most of the states is −11.45 eV, and the next band begins 6.90 eV above that."]}, "run_times": {"this_property": ["Our DFT code, r²SCAN single point with density of states (14 atoms, 100 k-points, 968-point k-mesh for the density of states): 16 s on 16 vCPUs (Intel Xeon)."]}}